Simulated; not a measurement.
{"material": "CaZrO₃/Ba₀.₅Ca₀.₅HfO₃ on CaZrO₃(001)", "family": "junctions of perovskite oxides", "design": {"substrate": "CaZrO3", "face": "001", "first": "CaZrO3", "second": "Ba0.5Ca0.5HfO3"}, "junction": "CaZrO₃/Ba₀.₅Ca₀.₅HfO₃ on CaZrO₃(001)", "structure": "perovskite", "substrate": "CaZrO₃", "face": "(001)", "method": {"program": "dft", "version": "0.2.0 for most permittivities and relaxations of superlattices", "settings": "PAW at 520 eV. Each layer is relaxed in r²SCAN as a strained bulk crystal. Its band edges are those of a dielectric-dependent hybrid, which is PBE0 with its share of exact exchange set once to the inverse of the layer's electronic permittivity in r²SCAN. r²SCAN adds the shifts from a finer k-mesh and from spin–orbit coupling. The potentials at the atoms of an r²SCAN superlattice line up the two layers, whose middles are held while the interfaces relax, and the barriers are the mean of its two interfaces'."}, "check_against_measurements": {"summary": "The barrier for holes was compared with five measured junctions (Schafranek et al., 2011; Treske et al., 2015; Baniecki et al., 2017; Kim et al., 2019; Hoffmann et al., 2026), which are too few for a verdict. Two of the five are photoemission values that their authors think 0.3 and 0.4 eV too small, and two more junctions were left out since laboratories disagree. Its mean error was 0.58 eV in a value, more than the measured values' mean size of 0.34 eV, and 0.43 eV in a change between two junctions, which beats predicting no change (0.73 eV) only through one of the five. Two barriers calculated as 1.1 eV were measured as 0.16 and 0.30 eV, and one calculated as −0.54 eV as 0.15 eV. HSE06, which hadn't been chosen beforehand, did better on the same five, with 0.37 eV in a value and 0.16 eV in a change. The barrier for electrons did worse than predicting no change, with a mean error of 1.2 eV on six junctions, whose values were derived from valence offsets and gaps, or from tunnelling fits that their authors call underestimates (Kim et al., 2017 and 2019; Cho et al., 2021). Alloys and the gaps are unchecked.", "properties": {"barrier for holes": {"bar": "missed, with too few cases, an error in a change of 0.43 eV, against a bar of 0.35 and 0.73 for predicting no change, and an error in a value of 0.58 eV, against a bar of 0.17", "least_change_taken_as_resolved": "0.75 eV"}}, "failed": {"barrier for electrons": "an error in a change of 0.83 eV, against a bar of 0.13 and 0.27 for predicting no change"}}, "warnings": "An alloy is one small ordered cell, the interfaces are undoped, and the atoms don't vibrate. Whether a layer could be grown, or would relax its strain, separate or take another structure, is untested. Each bulk layer keeps a centre of inversion, so a ferroelectric is calculated unpolarised. The superlattice's free planes can polarise. In five junctions with a titanate, barring their moves in the plane changed the r²SCAN line-up by up to 0.05 eV. Relaxed in the DFT code's r²SCAN, eleven alloys' lattice constants lay from 0.1% below to 0.8% above the interpolated ones, so an alloy's strains can be out by that much. Two B cations in equal amounts are in rock-salt order, whose gap may be far from a random alloy's. The layers share an AO plane at one interface and a BO₂ plane at the other, and the barriers are the mean of the two. Those planes leave no charge even where the cations' valences differ, so any electron gas is left out.", "definitions": "The barrier for electrons is the second layer's conduction edge less the first's, and that for holes is the first's valence edge less the second's. Of the four methods, the last is the result, and the only one that the check against measurements speaks of. The substrate only sets the lattice in the plane. Strain is positive under tension, against a lattice that in an alloy is interpolated linearly between calculated ones.", "barriers_from_the_first_layer_into_the_second_eV": {"r²SCAN": {"electrons": -0.187, "holes": 0.044}, "HSE06": {"electrons": -0.217, "holes": 0.052}, "dielectric-dependent hybrid": {"electrons": -0.213, "holes": 0.054}, "that hybrid with spin–orbit coupling": {"electrons": -0.236, "holes": 0.031}}, "calculated_alignment": "between straddling and staggered, as one barrier is under 0.1 eV", "layers": [{"material": "CaZrO₃", "is_an_ordered_model_of_an_alloy": false, "strains_along_the_cell_vectors_in_the_plane_percent": [0.0, 0.0], "principal_strains_in_the_plane_percent": [-0.0, -0.0], "strain_along_the_growth_percent": -0.02, "mean_bonds_A": {"Zr–O": 2.099}, "mean_B_O_B_angles_degrees": {"in the plane": 146.1, "across the plane": 144.3}, "electronic_permittivity_r2scan": 4.26, "share_of_exact_exchange": 0.235, "orbitals_of_the_edges_r2scan": {"valence": {"O 2p": 0.99, "Zr 4p": 0.01}, "conduction": {"O 2p": 0.031, "Zr 4d": 0.968}}, "gap_eV": {"r²SCAN": 4.497, "HSE06": 5.56, "dielectric-dependent hybrid": 6.168, "that hybrid with spin–orbit coupling": 6.155}, "structure_before_relaxing_A": {"symbols": ["O", "O", "O", "O", "O", "O", "O", "O", "O", "O", "O", "O", "Zr", "Zr", "Zr", "Zr", "Ca", "Ca", "Ca", "Ca"], "cell": [[5.671, 0.0, 0.0], [0.0, 5.671, 0.0], [0.0, 0.0, 8.02]], "positions": [[1.275975, 1.559525, -0.2005], [4.111475, 1.275975, 0.2005], [1.559525, 4.395025, -0.2005], [4.395025, 4.111475, 0.2005], [0.28355, 0.0, 2.005], [2.55195, 2.8355, 2.005], [1.275975, 1.559525, 4.2105], [4.111475, 1.275975, 3.8095], [1.559525, 4.395025, 4.2105], [4.395025, 4.111475, 3.8095], [-0.28355, 0.0, 6.015], [3.11905, 2.8355, 6.015], [0.0, 0.0, 0.0], [2.8355, 2.8355, 0.0], [0.0, 0.0, 4.01], [2.8355, 2.8355, 4.01], [2.8355, 0.0, 2.005], [0.0, 2.8355, 2.005], [2.8355, 0.0, 6.015], [0.0, 2.8355, 6.015]]}, "structure_after_relaxing_A": {"symbols": ["O", "O", "O", "O", "O", "O", "O", "O", "O", "O", "O", "O", "Zr", "Zr", "Zr", "Zr", "Ca", "Ca", "Ca", "Ca"], "cell": [[5.671, 0.0, 0.0], [0.0, 5.671, 0.0], [0.0, 0.0, 8.018091]], "positions": [[1.128148, 1.7058, 7.564826], [3.963648, 1.1297, 0.453265], [1.707352, 4.5413, 7.564826], [4.542852, 3.9652, 0.453265], [0.603674, 0.229431, 2.004523], [2.231826, 3.064931, 2.004523], [1.128148, 1.7058, 4.46231], [3.963648, 1.1297, 3.555781], [1.707352, 4.5413, 4.46231], [4.542852, 3.9652, 3.555781], [5.067326, -0.229431, 6.013568], [3.439174, 2.606069, 6.013568], [0.0, 0.0, -0.0], [2.8355, 2.8355, -0.0], [0.0, 0.0, 4.009045], [2.8355, 2.8355, 4.009045], [2.89674, -0.261351, 2.004523], [-0.06124, 2.574149, 2.004523], [2.77426, 0.261351, 6.013568], [0.06124, 3.096851, 6.013568]]}}, {"material": "Ba₀.₅Ca₀.₅HfO₃", "is_an_ordered_model_of_an_alloy": true, "strains_along_the_cell_vectors_in_the_plane_percent": [-1.78, -1.78], "principal_strains_in_the_plane_percent": [-1.78, -1.78], "strain_along_the_growth_percent": 2.05, "mean_bonds_A": {"Hf–O": 2.078}, "mean_B_O_B_angles_degrees": {"in the plane": 154.9, "across the plane": 158.6}, "electronic_permittivity_r2scan": 4.24, "share_of_exact_exchange": 0.236, "orbitals_of_the_edges_r2scan": {"valence": {"O 2p": 0.97, "Hf 4f": 0.008, "Ba 5p": 0.018}, "conduction": {"O 2p": 0.035, "Hf 5d": 0.964}}, "gap_eV": {"r²SCAN": 4.354, "HSE06": 5.395, "dielectric-dependent hybrid": 6.01, "that hybrid with spin–orbit coupling": 5.95}, "structure_before_relaxing_A": {"symbols": ["O", "O", "O", "O", "O", "O", "O", "O", "O", "O", "O", "O", "Hf", "Hf", "Hf", "Hf", "Ba", "Ca", "Ba", "Ca"], "cell": [[5.671, 0.0, 0.0], [0.0, 5.671, 0.0], [0.0, 0.0, 8.254669]], "positions": [[1.275975, 1.559525, -0.206358], [4.111475, 1.275975, 0.206358], [1.559525, 4.395025, -0.206358], [4.395025, 4.111475, 0.206358], [0.283561, 0.0, 2.063667], [2.551939, 2.8355, 2.063667], [1.275975, 1.559525, 4.333693], [4.111475, 1.275975, 3.920976], [1.559525, 4.395025, 4.333693], [4.395025, 4.111475, 3.920976], [-0.283561, 0.0, 6.191002], [3.119061, 2.8355, 6.191002], [0.0, 0.0, 0.0], [2.8355, 2.8355, 0.0], [0.0, 0.0, 4.127334], [2.8355, 2.8355, 4.127334], [2.8355, 0.0, 2.063667], [0.0, 2.8355, 2.063667], [2.8355, 0.0, 6.191002], [0.0, 2.8355, 6.191002]]}, "structure_after_relaxing_A": {"symbols": ["O", "O", "O", "O", "O", "O", "O", "O", "O", "O", "O", "O", "Hf", "Hf", "Hf", "Hf", "Ba", "Ca", "Ba", "Ca"], "cell": [[5.671, 0.0, 0.0], [0.0, 5.671, 0.0], [0.0, 0.0, 8.33378]], "positions": [[1.136318, 1.699185, 7.94194], [4.015999, 1.180502, 0.00037], [1.655001, 4.490498, 8.33341], [4.534682, 3.971815, 0.391841], [0.16826, 0.356063, 2.083445], [2.479056, 2.667669, 2.083445], [1.136318, 1.699185, 4.558731], [4.015999, 1.180502, 4.16652], [1.655001, 4.490498, 4.16726], [4.534682, 3.971815, 3.775049], [5.50274, -0.356063, 6.250335], [3.191944, 3.003331, 6.250335], [0.0, -0.0, -0.0], [2.8355, 2.8355, -0.0], [0.0, -0.0, 4.16689], [2.8355, 2.8355, 4.16689], [2.906241, -0.070934, 2.083445], [0.082839, 2.752294, 2.083445], [2.764759, 0.070934, 6.250335], [-0.082839, 2.918706, 6.250335]]}}], "superlattice": {"thicknesses_A": {"Ba₀.₅Ca₀.₅HfO₃": 22.9, "CaZrO₃": 26.1}, "atoms_held": [1, 3, 6, 8, 11, 14, 17, 20, 23, 26, 29, 31, 34, 36, 39, 42, 45, 48, 51, 53, 56, 59, 63, 66, 70, 73, 76, 79, 82, 85, 89, 92, 95, 98, 102, 105, 108, 111, 115, 118], "structure_before_relaxing_A": {"symbols": ["O", "O", "O", "O", "O", "O", "O", "O", "O", "O", "O", "O", "O", "O", "O", "O", "O", "O", "O", "O", "O", "O", "O", "O", "O", "O", "O", "O", "O", "O", "O", "O", "O", "Hf", "Hf", "Hf", "Hf", "Hf", "Hf", "Hf", "Hf", "Hf", "Hf", "Hf", "Ba", "Ba", "Ba", "Ca", "Ca", "Ca", "Ba", "Ba", "Ca", "Ca", "Ca", "O", "O", "O", "O", "O", "O", "O", "O", "O", "O", "O", "O", "O", "O", "O", "O", "O", "O", "O", "O", "O", "O", "O", "O", "O", "O", "O", "O", "O", "O", "O", "O", "O", "O", "O", "O", "O", "O", "O", "Zr", "Zr", "Zr", "Zr", "Zr", "Zr", "Zr", "Zr", "Zr", "Zr", "Zr", "Zr", "Zr", "Ca", "Ca", "Ca", "Ca", "Ca", "Ca", "Ca", "Ca", "Ca", "Ca", "Ca", "Ca", "Ca"], "cell": [[5.671, 0.0, 0.0], [0.0, 5.671, 0.0], [0.0, 0.0, 48.976691]], "positions": [[1.136318, 1.699185, 48.584851], [1.136318, 1.699185, 7.94194], [1.136318, 1.699185, 16.27572], [4.015999, 1.180502, 8.33415], [4.015999, 1.180502, 16.66793], [1.655001, 4.490498, 48.976321], [1.655001, 4.490498, 8.33341], [1.655001, 4.490498, 16.66719], [4.534682, 3.971815, 8.725621], [4.534682, 3.971815, 17.059401], [0.16826, 0.356063, 2.083445], [0.16826, 0.356063, 10.417225], [0.16826, 0.356063, 18.751005], [2.479056, 2.667669, 2.083445], [2.479056, 2.667669, 10.417225], [2.479056, 2.667669, 18.751005], [1.136318, 1.699185, 4.558731], [1.136318, 1.699185, 12.892511], [1.136318, 1.699185, 21.226291], [4.015999, 1.180502, 4.16652], [4.015999, 1.180502, 12.5003], [4.015999, 1.180502, 20.83408], [1.655001, 4.490498, 4.16726], [1.655001, 4.490498, 12.50104], [1.655001, 4.490498, 20.83482], [4.534682, 3.971815, 3.775049], [4.534682, 3.971815, 12.108829], [4.534682, 3.971815, 20.442609], [5.50274, 5.314937, 6.250335], [5.50274, 5.314937, 14.584115], [3.191944, 3.003331, 6.250335], [3.191944, 3.003331, 14.584115], [3.191944, 3.003331, 22.917895], [0.0, 0.0, -0.0], [0.0, 0.0, 8.33378], [0.0, 0.0, 16.66756], [2.8355, 2.8355, 8.33378], [2.8355, 2.8355, 16.66756], [0.0, 0.0, 4.16689], [0.0, 0.0, 12.50067], [0.0, 0.0, 20.83445], [2.8355, 2.8355, 4.16689], [2.8355, 2.8355, 12.50067], [2.8355, 2.8355, 20.83445], [2.906241, 5.600066, 2.083445], [2.906241, 5.600066, 10.417225], [2.906241, 5.600066, 18.751005], [0.082839, 2.752294, 2.083445], [0.082839, 2.752294, 10.417225], [0.082839, 2.752294, 18.751005], [2.764759, 0.070934, 6.250335], [2.764759, 0.070934, 14.584115], [5.588161, 2.918706, 6.250335], [5.588161, 2.918706, 14.584115], [5.588161, 2.918706, 22.917895], [1.128148, 1.7058, 24.469153], [1.128148, 1.7058, 32.487244], [1.128148, 1.7058, 40.505335], [3.963648, 1.1297, 25.375683], [3.963648, 1.1297, 33.393774], [3.963648, 1.1297, 41.411865], [3.963648, 1.1297, 0.453265], [1.707352, 4.5413, 24.469153], [1.707352, 4.5413, 32.487244], [1.707352, 4.5413, 40.505335], [4.542852, 3.9652, 25.375683], [4.542852, 3.9652, 33.393774], [4.542852, 3.9652, 41.411865], [4.542852, 3.9652, 0.453265], [0.603674, 0.229431, 26.926941], [0.603674, 0.229431, 34.945032], [0.603674, 0.229431, 42.963123], [2.231826, 3.064931, 26.926941], [2.231826, 3.064931, 34.945032], [2.231826, 3.064931, 42.963123], [1.128148, 1.7058, 29.384728], [1.128148, 1.7058, 37.402819], [1.128148, 1.7058, 45.42091], [3.963648, 1.1297, 28.478199], [3.963648, 1.1297, 36.49629], [3.963648, 1.1297, 44.514381], [1.707352, 4.5413, 29.384728], [1.707352, 4.5413, 37.402819], [1.707352, 4.5413, 45.42091], [4.542852, 3.9652, 28.478199], [4.542852, 3.9652, 36.49629], [4.542852, 3.9652, 44.514381], [5.067326, 5.441569, 22.917895], [5.067326, 5.441569, 30.935986], [5.067326, 5.441569, 38.954077], [5.067326, 5.441569, 46.972168], [3.439174, 2.606069, 30.935986], [3.439174, 2.606069, 38.954077], [3.439174, 2.606069, 46.972168], [0.0, 0.0, 24.922418], [0.0, 0.0, 32.940509], [0.0, 0.0, 40.9586], [2.8355, 2.8355, 24.922418], [2.8355, 2.8355, 32.940509], [2.8355, 2.8355, 40.9586], [2.8355, 2.8355, 0.0], [0.0, 0.0, 28.931463], [0.0, 0.0, 36.949554], [0.0, 0.0, 44.967645], [2.8355, 2.8355, 28.931463], [2.8355, 2.8355, 36.949554], [2.8355, 2.8355, 44.967645], [2.89674, 5.409649, 26.926941], [2.89674, 5.409649, 34.945032], [2.89674, 5.409649, 42.963123], [5.60976, 2.574149, 26.926941], [5.60976, 2.574149, 34.945032], [5.60976, 2.574149, 42.963123], [2.77426, 0.261351, 22.917895], [2.77426, 0.261351, 30.935986], [2.77426, 0.261351, 38.954077], [2.77426, 0.261351, 46.972168], [0.06124, 3.096851, 30.935986], [0.06124, 3.096851, 38.954077], [0.06124, 3.096851, 46.972168]]}, "structure_after_relaxing_A": {"symbols": ["O", "O", "O", "O", "O", "O", "O", "O", "O", "O", "O", "O", "O", "O", "O", "O", "O", "O", "O", "O", "O", "O", "O", "O", "O", "O", "O", "O", "O", "O", "O", "O", "O", "Hf", "Hf", "Hf", "Hf", "Hf", "Hf", "Hf", "Hf", "Hf", "Hf", "Hf", "Ba", "Ba", "Ba", "Ca", "Ca", "Ca", "Ba", "Ba", "Ca", "Ca", "Ca", "O", "O", "O", "O", "O", "O", "O", "O", "O", "O", "O", "O", "O", "O", "O", "O", "O", "O", "O", "O", "O", "O", "O", "O", "O", "O", "O", "O", "O", "O", "O", "O", "O", "O", "O", "O", "O", "O", "O", "Zr", "Zr", "Zr", "Zr", "Zr", "Zr", "Zr", "Zr", "Zr", "Zr", "Zr", "Zr", "Zr", "Ca", "Ca", "Ca", "Ca", "Ca", "Ca", "Ca", "Ca", "Ca", "Ca", "Ca", "Ca", "Ca"], "cell": [[5.671, 0.0, 0.0], [0.0, 5.671, 0.0], [0.0, 0.0, 48.976691]], "positions": [[1.197025, 1.638623, 48.581354], [1.136318, 1.699185, 7.94194], [1.11916, 1.699421, 16.298203], [4.015999, 1.180502, 8.33415], [4.010256, 1.174471, 16.737243], [1.715113, 4.510087, 48.600683], [1.655001, 4.490498, 8.33341], [1.657717, 4.490412, 16.637361], [4.534682, 3.971815, 8.725621], [4.528534, 3.958579, 17.043174], [0.215405, 0.285583, 2.088352], [0.16826, 0.356063, 10.417225], [0.214498, 0.286231, 18.764349], [2.418591, 2.736842, 2.08748], [2.479056, 2.667669, 10.417225], [2.437976, 2.740799, 18.775146], [1.109565, 1.696805, 4.551063], [1.136318, 1.699185, 12.892511], [1.212648, 1.641269, 21.238981], [4.004894, 1.174418, 4.092889], [4.015999, 1.180502, 12.5003], [3.995945, 1.113749, 20.751967], [1.644096, 4.483219, 4.218482], [1.655001, 4.490498, 12.50104], [1.721962, 4.501464, 21.216986], [4.515906, 3.960441, 3.808559], [4.534682, 3.971815, 12.108829], [4.627869, 3.903415, 20.410846], [5.484185, 5.324503, 6.255301], [5.50274, 5.314937, 14.584115], [3.192092, 2.978737, 6.25014], [3.191944, 3.003331, 14.584115], [3.413304, 2.706216, 22.874609], [0.002917, -0.003254, -0.026785], [0.0, 0.0, 8.33378], [-0.003873, -0.023981, 16.681182], [2.8355, 2.8355, 8.33378], [2.821502, 2.829526, 16.679698], [-0.010883, -0.023949, 4.16354], [0.0, 0.0, 12.50067], [0.010344, 0.000289, 20.882835], [2.81345, 2.825481, 4.169207], [2.8355, 2.8355, 12.50067], [2.90186, 2.838487, 20.873456], [2.879452, 5.561126, 2.066238], [2.906241, 5.600066, 10.417225], [2.889547, 5.567089, 18.789459], [0.04754, 2.675249, 2.17943], [0.082839, 2.752294, 10.417225], [0.056061, 2.681472, 18.690993], [2.765956, 0.072781, 6.248542], [2.764759, 0.070934, 14.584115], [5.586019, 2.925717, 6.258105], [5.588161, 2.918706, 14.584115], [5.748224, 3.050091, 22.803792], [1.135925, 1.728067, 24.412923], [1.128148, 1.7058, 32.487244], [1.134243, 1.70355, 40.499938], [3.98964, 1.14356, 25.295425], [3.963648, 1.1297, 33.393774], [3.975187, 1.135711, 41.423438], [3.980788, 1.094762, 0.109686], [1.761935, 4.582593, 24.453401], [1.707352, 4.5413, 32.487244], [1.708302, 4.538492, 40.498277], [4.554136, 3.987352, 25.363307], [4.542852, 3.9652, 33.393774], [4.546459, 3.967444, 41.407806], [4.642807, 3.894523, 0.460974], [0.619453, 0.238478, 26.897052], [0.603674, 0.229431, 34.945032], [0.620986, 0.23355, 42.961851], [2.242437, 3.067751, 26.899303], [2.231826, 3.064931, 34.945032], [2.229793, 3.06505, 42.957473], [1.140523, 1.70567, 29.370461], [1.128148, 1.7058, 37.402819], [1.137771, 1.712955, 45.437389], [3.979626, 1.138727, 28.441609], [3.963648, 1.1297, 36.49629], [3.985894, 1.135016, 44.545947], [1.7121, 4.539871, 29.371991], [1.707352, 4.5413, 37.402819], [1.748049, 4.565329, 45.403809], [4.552833, 3.969773, 28.460147], [4.542852, 3.9652, 36.49629], [4.547732, 3.980285, 44.482417], [5.152748, 5.395071, 22.865327], [5.076224, 5.448872, 30.923264], [5.067326, 5.441569, 38.954077], [5.132553, 5.385544, 46.975034], [3.439339, 2.607993, 30.92531], [3.439174, 2.606069, 38.954077], [3.428241, 2.691002, 46.954655], [0.039928, -0.010258, 24.889291], [0.0, 0.0, 32.940509], [0.007233, -0.000656, 40.957234], [2.843864, 2.846184, 24.891182], [2.8355, 2.8355, 32.940509], [2.838603, 2.836707, 40.957084], [2.898907, 2.838469, -0.015933], [0.01099, 0.003728, 28.911748], [0.0, 0.0, 36.949554], [0.030535, -0.013875, 44.961052], [2.84467, 2.839944, 28.911992], [2.8355, 2.8355, 36.949554], [2.840805, 2.842585, 44.955883], [2.924947, 5.416977, 26.872222], [2.89674, 5.409649, 34.945032], [2.91942, 5.411153, 42.980489], [5.615132, 2.577317, 26.89787], [5.60976, 2.574149, 34.945032], [5.6099, 2.570088, 42.956905], [2.837118, 0.262355, 22.844609], [2.775368, 0.261187, 30.92744], [2.77426, 0.261351, 38.954077], [2.825974, 0.266093, 46.989953], [0.067666, 3.097243, 30.922375], [0.06124, 3.096851, 38.954077], [0.080402, 3.053821, 47.026351]]}}, "run_times": ["r²SCAN relaxation of a strained layer in the DFT code, 4 runs (20 atoms): 23 to 65 s each on 16 vCPUs (AMD EPYC, Intel Xeon).", "r²SCAN bands and permittivity of a strained layer in the DFT code, 2 runs (20 atoms): 104 to 131 s each on 16 vCPUs (AMD EPYC, Intel Xeon).", "r²SCAN, HSE06, dielectric-dependent hybrid and spin–orbit levels of a strained layer in the DFT code, 2 runs (20 atoms): 105 to 166 s each on 16 vCPUs (AMD EPYC).", "r²SCAN relaxation of the superlattice (120 atoms): 189 s on 16 vCPUs (AMD EPYC)."]}